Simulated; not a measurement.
{"formula": "Ag3UBr2Cl6", "space_group": "C2/m", "property": "magnetic ground state among collinear orders", "method": {"name": "r²SCAN+U (U = 1 eV on uranium)", "program": "dft", "known_error": "On oxides and halides of Ce and uranium we have tested it on only two measured magnets, which are too few to give its error."}, "notes": ["The moments are spins alone, and a site's is that within a sphere whose radius is about 0.4 of its atom's shortest bond.", "A label such as Cl1 counts that element's sites, in the structure's order.", "The values with spin–orbit coupling rest on a further run, with no atom moved and the spins started along c. All the others leave it out. A small change in an actinide's spin doesn't show that the coupling matters little.", "The moments on uranium are the spins alone, without the orbital moment, which opposes the spin and is usually as large or larger. The real moments on uranium, and their order, may be quite different, or they may vanish.", "In our tests on UO₂, CeO₂ and CeF₃, the gap in r²SCAN+U was about 1 to 3 eV too narrow (against the measured gaps in Chen and Kaltsoyannis, J. Phys. Chem. C 126, 11426, 2022; Lukens et al., Chemical Science, 2023; and Itoh et al., Journal of Luminescence, 2009).", "With spin–orbit coupling a gap in r²SCAN+U is usually too narrow, so it needn't be nearer the real one than the gap without."], "caution": "Some of these results are doubtful; see the notes after them.", "structure": {"cell": {"a": 14.445, "b": 7.806, "c": 6.236, "beta": 100.93}, "sites": [["Ag", "2a", 0, 0, 0], ["Ag", "4f", 0.25, 0.25, 0.5], ["U", "2d", 0, 0.5, 0.5], ["Br", "4i", 0.1683, 0, 0.2464], ["Cl", "4i", 0.3746, 0, 0.7398], ["Cl", "8j", 0.0872, 0.2662, 0.7411]], "relaxed_in": "r²SCAN+U (U = 1 eV on uranium)", "starting_structure": "a calculated one from the Alexandria database"}, "values": {"magnetic_order": "ferromagnetic", "kind_of_order_is_decided_in_this_method": false, "net_moment_μB_per_formula_unit": 1.0, "magnetisation_T": 0.034, "site_moments_μB": {"U": 1.15, "Cl1": -0.04, "Cl2": -0.04}, "with_spin_orbit": {"sizes_of_spin_moments_μB": {"U": 1.05}, "net_spin_moment_μB_per_formula_unit": 0.93}, "without_it_on_the_same_k_points": {"sizes_of_spin_moments_μB": {"U": 1.15}, "net_spin_moment_μB_per_formula_unit": 1.0}, "list_of_orders": [{"order": "spins opposed in all of the U–U pairs at 6.24 Å, none at 7.81 Å and none at 8.21 Å", "energy_meV_per_magnetic_atom": -0.2}, {"order": "spins opposed in none of the U–U pairs at 6.24 Å, none at 7.81 Å and all at 8.21 Å", "energy_meV_per_magnetic_atom": -0.1}, {"order": "spins opposed in none of the U–U pairs at 6.24 Å, all at 7.81 Å and half at 8.21 Å", "energy_meV_per_magnetic_atom": -0.1}, {"order": "spins opposed in all of the U–U pairs at 6.24 Å, none at 7.81 Å and all at 8.21 Å", "energy_meV_per_magnetic_atom": 0.0}, {"order": "parallel spins", "energy_meV_per_magnetic_atom": 0}]}, "ground_state": {"method": "r²SCAN+U", "program": "dft", "energy_above_hull_meV_per_atom": 34}, "notes_on_the_results": {"notes": ["By their coarse meshes of k-points, the list's energies can be several meV off.", "The lowest orders that were compared lie within 1 meV per magnetic atom of each other, so in this method the crystal would order only below about 10 K, if at all, unless other pairs of spins couple more strongly.", "The magnetic order is undecided, since the lowest states are too close to rank with confidence. One of them has opposed spins and no net moment, and the values are for another.", "No state is clearly lower than this one, of those found from 11 collinear starts. The list's distances and energies, per U, are from rougher runs with fewer k-points, on the structure relaxed from parallel spins. With the full k-points, and relaxed only where that promised a gain, the best other state lies 0.1 meV per U lower. That is so slight that parallel spins are shown by convention. The list leaves out further states, from 0.0 up.", "The electrons with a U may settle in several states, and this is the lowest that a search found in this cell."]}}